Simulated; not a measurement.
{"formula": "Cu2InVS4", "space_group": "Ama2", "property": "Bader charges", "method": {"name": "r²SCAN, with Bader's analysis of the density", "program": "our DFT code", "known_error": "In our tests on over 100 crystals, our DFT code's and VASP's mean charges of an element differed by 0.01 e in the median, and by about 0.3 e at most, in perchlorates, where our DFT code's match a calculation with all the electrons."}, "notes": ["Sites are numbered by element in the order of the structure's list, and are given only where an element's atoms differ by 0.05 e or more.", "A Bader charge is not an oxidation state: in a salt it's usually smaller, and in an alloy it also counts how the atoms share the space.", "Our own script averages the atoms' charges, and gives any maximum of the density on a bond between two like atoms of a non-metal or metalloid to those atoms.", "The remaining notes are on the crystal's structure and ground state.", "r²SCAN puts Cu's and Ag's filled d levels too high, so such a compound's gap is typically 0.6 to 1.1 eV too narrow, and can close."], "values": {"mean_charges_e": {"Cu": 0.53, "In": 0.77, "V": 1.52, "S": -0.84}, "charges_of_unlike_sites_e": {"S1": -0.8, "S2": -0.87, "S3": -0.83}, "mean_basin_volumes_Å3": {"Cu": 13.2, "In": 31.9, "V": 9.3, "S": 28.0}}, "structure": {"cell": {"a": 7.333, "b": 18.231, "c": 5.378}, "sites": [["Cu", "4a", 0, 0, 0], ["Cu", "4b", 0.25, 0.1075, 0.4869], ["In", "4b", 0.25, 0.316, 0.3644], ["V", "4b", 0.25, 0.1075, 0.9862], ["S", "4b", 0.25, 0.0081, 0.749], ["S", "4b", 0.25, 0.2039, 0.7567], ["S", "8c", 0.006, 0.1066, 0.2208]], "relaxed_in": "r²SCAN", "starting_structure": "a calculated one from the Open Quantum Materials Database"}, "ground_state": {"method": "r²SCAN", "program": "our DFT code", "energy_above_hull_meV_per_atom": 113, "magnetic_order": "none"}, "run_times": {"this_property": ["Our DFT code, r²SCAN single point with Bader charges (16 atoms, 135 k-points): 66 s on 4 vCPUs (AMD EPYC)."]}}